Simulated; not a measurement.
{"formula": "SrBi2Ta2O9", "space_group": "Cmc2_1", "property": "a dopant's or impurity's charge states, levels and formation energy", "of": {"defect": "Sn on Bi's site"}, "series": ["Guests on Bi's site in SrBi2Ta2O9 (Cmc2_1)", "Sn on Bi's site in different crystals"], "results": {"r²SCAN": {"method": {"name": "r²SCAN supercell at one k-point, searched from several starting structures in PBEsol, corrected for its size, and set against HSE06's band edges, with the energies of the states that are stable or nearly so from a larger supercell of 252 atoms", "program": "VASP 6.6.1 for the supercells and the alignment of the band edges, and our DFT code for the host's permittivities, gap in HSE06 and competing phases, with our own scripts for the search, the relaxations and the size correction", "known_error": "As it's run here, 23 levels of single acceptors were 0.20 eV from measured ones on average, or 48% of their mean depth, and mostly too deep. It gave no value for 1 more, which may be the harder ones. The tests of the method as it's run here weren't blind: the calculation, and our rules for which values count, were refined after results on those cases had been seen, though nothing was fitted to them. With earlier builds and no larger supercell, a blind test missed our pass mark on 15 acceptors, whose depths were 0.20 eV from measured ones on average (75% of the mean depth), and mostly too large. Formation energies were checked only for 8 interstitial 3d metals in Si, and were 0.43 eV (16%) from measured ones on average, and mostly too low.", "formation_energies": "They are VASP's, all lowered by 0.10 eV, which is our DFT code's difference from it on single points at a charge of +1, each with its own elements. That is because VASP's PAW files here are lighter."}, "values": {"host_band_gap_in_HSE06_eV": 3.77, "stable_charges": [1, -1], "transition_levels": [{"charges": "+1/-1", "above_valence_band_eV": 2.41, "below_conduction_band_eV": 1.36}], "formation_energy_with_fermi_level_at_valence_band_top_eV": {"+1": -0.92, "0": 1.69, "-1": 3.91}, "formation_energy_with_fermi_level_in_mid_gap_eV": 0.97, "growth_for_these_energies": {"favours_the_defect": "most", "chemical_potentials_from_elements_at_0_K_eV": {"Sn": -1.11, "Bi": 0.0}, "in_equilibrium_with": ["elemental Bi", "solid Bi₂Sn₂O₇ from OQMD", "solid SrTa₂O₆ from the Materials Project"]}, "capture_of_a_carrier": {"charge_before": -1, "captures": "hole", "zero_phonon_line_eV": 2.22, "relaxation_energy_eV": 1.17, "mean_phonon_energy_meV": 43, "huang_rhys_factor": 27.5, "classical_barrier_to_nonradiative_capture_eV": 0.23, "emission_peak_if_radiative_eV": 1.05, "emission_width_at_300_K_eV": 0.64}}, "bader_charges": {"method": "Bader's partition of r²SCAN's density in our DFT code, on VASP's structures and spins, in units of e. They are usually much smaller than formal charges.", "by_the_cell's_charge": {"+1": {"guest": 2.5, "atom_that_it_replaces": 1.98, "nearest_neighbours": [{"element": "O", "count": 6, "mean_charge": -1.24, "in_the_perfect_crystal": -1.23}]}, "−1": {"guest": 1.45, "atom_that_it_replaces": 1.98, "nearest_neighbours": [{"element": "O", "count": 5, "mean_charge": -1.25, "in_the_perfect_crystal": -1.23}]}}}, "second_code": {"method": "Our DFT code repeated the stable states in r²SCAN as single points on VASP's structures and spins, with its own PAW files and its own energies of the elements. It then searched each for a lower electronic state, with the spin free and the atoms held. The structures, the band edges, any change in a larger supercell and any hydrogen-like estimate are taken from the first calculation, so those aren't checked.", "levels_above_valence_band": {"(+1/−1)": {"VASP_eV": 2.41, "dft_eV": 2.42, "difference_as_percent_of_the_gap": 0.2}}, "formation_energy_from_the_elements_in_mid_gap": {"VASP_eV": -0.04, "dft_eV": -0.14}, "search_by_charge": {"+1": "It found no state more than 0.05 eV lower.", "−1": "It found no state more than 0.05 eV lower."}}, "g0w0": {"method": "Our DFT code ran G₀W₀ from r²SCAN, without spin–orbit coupling, on the host's own cell, with a k-mesh of 5×5×2, and on the defect's closed shells, with the supercell's 112 sites and one k-point. A closed shell's quasiparticle gives the level with the atoms held, and our own code corrects that for the cell's size, taking its charge as a point. VASP's energy of the relaxation that follows is added where an electron leaves, and subtracted where one arrives. A level that takes several electrons at once is the mean of its steps. These levels weren't converged in the cell's size or checked against measurements, and a d or f level can depend strongly on the functional from which G₀W₀ starts.", "host's_gap_eV": 4.11, "levels": {"(+1/−1)": {"r²SCAN's_level_as_percent_of_HSE06's_gap": 64, "G₀W₀'s_level_above_its_valence_band_eV": 2.49, "as_percent_of_its_gap": 61, "steps": [{"from_charge": 1, "to_charge": 0, "G₀W₀'s_level_with_the_atoms_held_eV": 4.23, "r²SCAN's_relaxation_energy_eV": 1.34, "change_in_a_larger_supercell_eV": -0.03}, {"from_charge": -1, "to_charge": 0, "G₀W₀'s_level_with_the_atoms_held_eV": 0.99, "r²SCAN's_relaxation_energy_eV": 1.17, "change_in_a_larger_supercell_eV": -0.04}]}}}}, "HSE06": {"method": {"name": "HSE06 supercell at one k-point, with the atoms relaxed from where r²SCAN left them after a search in PBEsol, and also from where the other hybrid did, and corrected for its size, with r²SCAN's changes of energy in a larger supercell of 252 atoms", "program": "Our DFT code, after the semilocal runs in VASP 6.6.1, with our own scripts for the search, the relaxations and the size correction", "known_error": "As it's run here, 22 levels of single acceptors were 0.12 eV from measured ones on average, or 29% of their mean depth. It gave no value for 2 more, which may be the harder ones. The tests of the method as it's run here weren't blind: the calculation, and our rules for which values count, were refined after results on those cases had been seen, though nothing was fitted to them."}, "values": {"host_band_gap_eV": 3.76, "stable_charges": [1, -1], "transition_levels": [{"charges": "+1/-1", "above_valence_band_eV": 2.48, "below_conduction_band_eV": 1.27}]}}, "DD-RSH-CAM": {"method": {"name": "DD-RSH-CAM supercell at one k-point, with the atoms relaxed from where r²SCAN left them after a search in PBEsol, and also from where the other hybrid did, and corrected for its size, with r²SCAN's changes of energy in a larger supercell of 252 atoms", "program": "Our DFT code, after the semilocal runs in VASP 6.6.1, with our own scripts for the search, the relaxations and the size correction", "known_error": "As it's run here, 20 levels of single acceptors were 0.53 eV from measured ones on average, or 122% of their mean depth, and mostly too deep. We count that as a miss. It gave no value for 4 more, which may be the harder ones. The tests of the method as it's run here weren't blind: the calculation, and our rules for which values count, were refined after results on those cases had been seen, though nothing was fitted to them."}, "values": {"host_band_gap_eV": 4.43, "stable_charges": [1, -1], "transition_levels": [{"charges": "+1/-1", "above_valence_band_eV": 2.99, "below_conduction_band_eV": 1.44}]}}}, "agreement": "The functionals r²SCAN, HSE06 and DD-RSH-CAM agree that this defect can turn positive (a donor level) or negative (an acceptor level), and that it is stable at a charge of +1 and −1. A level counts here however deep it is, and needn't dope the crystal. The one level that can be compared is (+1/−1): r²SCAN, HSE06 and DD-RSH-CAM put it 64%, 66% and 67% of the way up their gaps, and differ by 3% of the gap. These results aren't independent: the hybrids start from r²SCAN's structures and spins, or from each other's, and try no other charge, and r²SCAN takes HSE06's band edges.", "formation_energy_from_the_elements_in_mid_gap": {"about": "The guest comes from its element at 0 K, and any atom that it replaces returns to its own, so no compound limits their chemical potentials. The Fermi level is in the middle of HSE06's gap, and each method has its own lowest charge there. The elements have r²SCAN's structures and magnetic orders in each method, but for weak moments and moves worth under 0.05 eV, and any change that r²SCAN found in a larger supercell is added in each. Unless it's noted otherwise, the r²SCAN and rev-vdW-DF2 values are VASP's, shifted by our DFT code's difference from it on single points in r²SCAN. The HSE06 value comes from the same code and supercells as its levels, with no dispersion forces. The rev-vdW-DF2 value comes from single points in VASP on r²SCAN's structures and spins, at each charge within 0.5 eV of the lowest in r²SCAN. HSE06's and rev-vdW-DF2's formation energies haven't been checked against measurements.", "r²SCAN": {"program": "VASP, shifted towards our DFT code", "charge": 1, "energy_eV": -0.14}, "HSE06": {"program": "our DFT code", "charge": 1, "energy_eV": -0.33, "by_charge_with_fermi_level_at_valence_band_top_eV": {"+1": -2.21, "−1": 2.75}}, "rev-vdW-DF2": {"program": "VASP, shifted towards our DFT code", "charge": 1, "energy_eV": 0.05}, "agreement": {"on_the_sign": "too near zero to tell", "spread_eV": 0.38, "spread_as_percent_of_the_mean_size": 219}}, "explaining_quantities": {"about": "These are for the first supercell, and the charges that came out stable, except those whose energy is only an estimate. Each functional relaxes from the last one's structure, and stops once it's predicted to gain under 8 meV more (16 in r²SCAN, after its first step), so distances may be a few hundredths of an Å off its own minimum, or still the last one's. One k-point can split bonds that should be equal, by as much as 6% for a soft centre in a narrow gap, and so a splitting of that size doesn't show a real distortion. A guest's move off its site may be false too. Orbitals are Kohn–Sham ones at the supercell's one k-point, which misses the band edges, and count from that functional's own valence-band top with no correction for the cell's charge, so they aren't transition levels. The nearest atoms needn't all be bonded.", "host_band_edges_on_r²SCAN's_structure_with_the_mean_potentials_aligned": {"r²SCAN": {"valence_band_top_eV": 0.0, "conduction_band_bottom_eV": 2.92}, "HSE06": {"valence_band_top_eV": -0.57, "conduction_band_bottom_eV": 3.2}}, "host_static_permittivity_in_r²SCAN_principal_values": [65.8, 75.7, 85.4], "r²SCAN": {"moments_and_shares": "within VASP's atomic spheres", "nearest_atoms_of_the_replaced_atom_Å": {"O": [2.18, 2.27, 2.32, 2.46, 2.53, 2.61]}, "by_charge": {"+1": {"nearest_atoms_Å": {"O": [2.04, 2.09, 2.1, 2.11, 2.2, 2.33]}, "guest_off_its_site_Å": 0.32, "largest_move_of_a_host_atom_Å": 0.55, "the_cell's_moment_μB": 0, "highest_filled_orbital": {"eV": -0.02, "percent_on_the_guest": 0}, "lowest_empty_orbital": {"eV": 3.13, "percent_on_the_guest": 39}}, "-1": {"no_atom_moved_in_this_functional": true, "nearest_atoms_Å": {"O": [2.21, 2.26, 2.36, 2.64, 2.66, 2.73]}, "guest_off_its_site_Å": 0.06, "largest_move_of_a_host_atom_Å": 0.18, "the_cell's_moment_μB": 0, "highest_filled_orbital": {"eV": 1.07, "percent_on_the_guest": 45}, "lowest_empty_orbital": {"eV": 3.24, "percent_on_the_guest": 0}}}}, "HSE06": {"moments_and_shares": "Hirshfeld's and Voronoi's, in our DFT code", "nearest_atoms_of_the_replaced_atom_Å": {"O": [2.13, 2.23, 2.31, 2.39, 2.55]}, "by_charge": {"+1": {"nearest_atoms_Å": {"O": [1.98, 2.02, 2.04, 2.05, 2.11]}, "guest_off_its_site_Å": 0.45, "largest_move_of_a_host_atom_Å": 0.36, "the_cell's_moment_μB": 0, "highest_filled_orbital": {"eV": -0.02, "percent_on_the_guest": 0}, "lowest_empty_orbital": {"eV": 4.09, "percent_on_the_guest": 32}}, "-1": {"nearest_atoms_Å": {"O": [2.18, 2.22, 2.36, 2.59, 2.75]}, "guest_off_its_site_Å": 0.08, "largest_move_of_a_host_atom_Å": 0.19, "the_cell's_moment_μB": 0, "highest_filled_orbital": {"eV": 1.14, "percent_on_the_guest": 44}, "lowest_empty_orbital": {"eV": 4.1, "percent_on_the_guest": 0}}}}, "DD-RSH-CAM": {"moments_and_shares": "Hirshfeld's and Voronoi's, in our DFT code", "nearest_atoms_of_the_replaced_atom_Å": {"O": [2.11, 2.2, 2.31, 2.34, 2.57]}, "by_charge": {"+1": {"nearest_atoms_Å": {"O": [1.97, 2.0, 2.03, 2.03, 2.1]}, "guest_off_its_site_Å": 0.46, "largest_move_of_a_host_atom_Å": 0.37, "the_cell's_moment_μB": 0, "highest_filled_orbital": {"eV": 0.0, "percent_on_the_guest": 0}, "lowest_empty_orbital": {"eV": 4.82, "percent_on_the_guest": 0}}, "-1": {"nearest_atoms_Å": {"O": [2.15, 2.19, 2.35, 2.52, 2.8]}, "guest_off_its_site_Å": 0.08, "largest_move_of_a_host_atom_Å": 0.19, "the_cell's_moment_μB": 0, "highest_filled_orbital": {"eV": 1.31, "percent_on_the_guest": 48}, "lowest_empty_orbital": {"eV": 4.79, "percent_on_the_guest": 0}}}}}, "structure": {"host": {"relaxed_in": "r²SCAN", "relaxed_by": "our DFT code", "cell": {"a": 25.143, "b": 5.553, "c": 5.558}, "sites": [["Sr", "4a", 0, 0.2478, 0], ["Bi", "8b", 0.1999, 0.2819, 0.0875], ["Ta", "8b", 0.0833, 0.2521, 0.4973], ["O", "4a", 0, 0.2068, 0.4833], ["O", "8b", 0.0675, 0.4914, 0.7453], ["O", "8b", 0.0836, 0.0127, 0.2263], ["O", "8b", 0.1567, 0.317, 0.4776], ["O", "8b", 0.2503, 0.0204, 0.2961]], "starting_structure": "a measured one from the Crystallography Open Database"}, "defect_in_r²SCAN": {"supercell_vectors_Å": [[0.0, 0.0, -11.117], [0.0, 11.105, -5.558], [12.571, -2.776, 0.0]], "the_16_nearest_atoms_from_the_guest_by_charge_Å": {"+1": [["O", 1.1, 1.23, 1.2], ["O", -1.33, -0.17, 1.6], ["O", 0.98, -1.5, 1.1], ["O", 1.02, 0.98, -1.56], ["O", -1.34, 1.62, -0.63], ["O", 0.73, -1.6, -1.52], ["O", 3.35, -0.73, -0.65], ["Bi", 2.34, 2.7, -0.04], ["Bi", 2.17, -0.5, -2.83], ["Bi", 2.27, -0.46, 2.78], ["Bi", -0.27, 2.26, -2.82], ["Bi", -0.16, 2.39, 2.72], ["Bi", 2.2, -2.88, -0.05], ["O", -1.34, 0.05, -3.46], ["Ta", -3.17, -0.39, 2.13], ["O", -3.35, -1.77, 0.69]], "-1": [["O", 1.27, 1.33, 1.22], ["O", 1.26, -1.44, 1.2], ["O", 1.3, 1.18, -1.58], ["O", -1.07, 0.25, 2.4], ["O", 1.31, -1.66, -1.61], ["O", -1.06, 2.44, -0.6], ["O", -2.94, -1.45, 0.84], ["O", -1.09, -3.31, -0.57], ["O", -1.08, 0.26, -3.38], ["O", -3.28, 1.32, 0.93], ["O", 3.59, -0.51, -0.56], ["Bi", 0.0, 2.44, 2.76], ["Bi", 0.01, 2.46, -2.75], ["Bi", 2.49, -0.29, 2.74], ["Bi", 2.53, -2.72, 0.01], ["Bi", 2.47, 2.78, 0.01]]}}}, "notes": {"on all the methods": ["Charges from +1 to −1 were calculated, in a supercell of 112 atoms whose images lie 11.1 Å apart. There, at one mean-value k-point, away from Γ, VASP relaxed 33 defect structures with PBEsol, and then, with r²SCAN, the best at each charge that the defect held. A relaxation stops, often at its first step in the second functional, once it is predicted to gain under 4 meV more in the first or 8 meV in the second (16 after its first step), and that gain is counted. One that runs out of steps may have up to 50 meV left. The size correction (after Kumagai and Oba) uses a static permittivity of 66 to 85 by axis. Of the structures in PBEsol, 12 began from random distortions, at charges of +1, 0 and −1. Where PBEsol left other forms near the best there, the lowest few were relaxed in r²SCAN too. Last, five in PBEsol began from the best structure of a nearby charge. That stage found no clearly lower state that is counted. Since the first supercell's size can decide between close structures, one more of them, at a charge of −1, was relaxed in r²SCAN in a larger one too. No clearly lower state came of that.", "Only the nearest neighbours are listed, so longer bonds may be left out.", "Every value leaves out spin–orbit coupling, which in r²SCAN narrows the host's gap by 0.02 eV (1%).", "The host was relaxed with its symmetry kept. On a coarser k-mesh that both codes took, VASP's gap with the supercell's PAW files differs from our DFT code's in HSE06 by −0.061 eV (−1.6%), and in DD-RSH-CAM by −0.062 eV (−1.4%). The conduction-band bottom is set by our DFT code's gap, so depths below it from VASP's cells would change by as much against VASP's own.", "DD-RSH-CAM's share of exact exchange comes from the electronic permittivity in r²SCAN, and wasn't made self-consistent. Fitted to the screening in the random-phase approximation on r²SCAN's bands, its inverse range is 1.40 Å⁻¹.", "The search can still miss a lower structure. In 91 settled defects of a random sample, twelve further random starting structures at each charge that they held lowered the least energy at some Fermi level by over 0.1 eV in 11, in r²SCAN's first supercell. The median of those falls was 0.4 eV (17% of the gap), and the largest 1.9 eV. Counting unstable charges too, 27 of 424 states fell by over 0.1 eV. This record's values include no such further random structures.", "To scale any error here, 0.1 eV is 2.7% of this crystal's gap in HSE06. The tests and other runs of ours that the methods' notes cite mostly used earlier builds of the programs."], "on r²SCAN": ["Aligned by the mean electrostatic potential, HSE06's valence-band top lies 0.57 eV below r²SCAN's, and its conduction-band bottom 0.28 eV above r²SCAN's, whose gap is 2.92 eV with the supercell's settings. Unless it is said below, a deep level stays put while those edges move, so its depth changes by that edge's shift.", "With r²SCAN, VASP also relaxed the states that are stable or nearly so in a larger supercell, of 252 atoms whose images lie 15.1 Å apart, and corrected them likewise. That changed their energies by +0.03 eV at +1, 0.00 eV at 0 and −0.04 eV at −1. The results include those changes, while the structures and the relaxation that follows a capture are the first cell's. Any other charge takes the change of the nearest one that was repeated. Counting from the valence-band top, the first cell alone gave (+1/−1) at 2.44 eV.", "The level (+1/−1) takes more than one electron at once (negative U), and there the charge 0 lies 0.19 eV higher.", "At a charge of −1, it has 6 O at 2.21 to 2.73 Å, where Bi had 6 O at 2.16 to 2.65 Å. At a charge of +1, it has 6 O at 2.04 to 2.33 Å, where Bi had 5 O at 2.16 to 2.55 Å, and lies 0.3 Å off the site.", "At a charge of −1 the defect can capture a hole from the valence-band top, which frees 2.22 eV. The atoms then move, by 4.9 amu^½ Å in mass-weighted distance, and give 1.17 eV to phonons, so the emission peaks at 1.05 eV. Of that relaxation, 0.30 eV is the correction for the cell's size, mostly for the ions' polarisation beyond it. The motion and its forces are only those within the cell. By the forces that set off that motion, the phonons' mean energy is 43 meV, and so the Huang–Rhys factor is 28. That makes the band 0.53 eV wide at half its height in the cold, and 0.64 eV at 300 K. The two states' parabolas cross 0.23 eV up, which is the classical barrier to capture without light. Any error in HSE06's gap passes into these energies. This capture is at the level (0/−1), 2.22 eV above the valence-band top and 1.54 eV below the conduction-band bottom. That isn't among the levels above, since the state at a charge of 0 misses being stable by 0.19 eV where it comes nearest. In that state, with one unpaired electron and 47% of the atoms' spin on one Sn, it has 5 O at 2.07 to 2.37 Å, where Bi had 5 O at 2.16 to 2.55 Å. Stiff modes rule the phonons' mean energy, so the Huang–Rhys factor is a lower bound. The hole is taken from its band's edge, though by this method it first traps itself in this crystal, by 0.61 eV, which would lower the zero-phonon line by as much. In our tests of an earlier version of this method in GaN, emission peaks were 0.15 to 0.9 eV too low, or 4 to 26% of its gap.", "O₂ is taken as no richer than at 1000 K and 1 bar, and all else is at 0 K. With the Fermi level less than 0.92 eV above the valence-band top its energy is below zero, so it would form until it had pushed the Fermi level back.", "In such a compound of Bi and Ta, HSE06's gap may be too wide as well as too narrow, and the levels' depths err with it. The edges' error also passes into the formation energies of charged states, and of those with a shallow or localised carrier.", "The chemical potentials rest on energies at 0 K in r²SCAN, by our DFT code, of the elements, the host and any competing phases, each relaxed within its symmetry and searched for lower magnetic states in small cells. Those phases were picked from lists of known and predicted crystals by earlier calculations and learned potentials' estimates, so one may have been missed. Unmeasured cells that seem to be only the host with a little of the guest weren't counted."], "on HSE06": ["Our DFT code then relaxed the perfect cell and four of the defect's structures in HSE06, on the same lattice. The perfect cell's atoms moved by up to 0.07 Å, which gained 0.29 eV, and the defect's structures were given the same moves beforehand. The valence-band top and the gap of 3.76 eV are HSE06's by our DFT code for the crystal's own cell, whose atoms were relaxed likewise, but on a k-mesh and with its symmetry kept. That narrowed the gap by 0.01 eV.", "At each structure's end our DFT code searched for a lower electronic state, with the net spin free. The atoms were held in that search, so it can miss a state that is lower only once they have moved. For the states that count it found none more than 0.03 eV lower.", "At a charge of +1 the defect was also relaxed from the structure and spin that it has in DD-RSH-CAM, which gave the state that counts, whose gain on relaxing is from there.", "With r²SCAN, VASP also relaxed the states that are stable or nearly so in a larger supercell, of 252 atoms whose images lie 15.1 Å apart, and corrected them likewise. That changed their energies by +0.03 eV at +1, 0.00 eV at 0 and −0.04 eV at −1. HSE06 wasn't run in that cell, and its energies at those charges are given the same changes. Any other charge takes the change of the nearest one that was repeated.", "As the Fermi level rises through the gap, the defect's charge goes from +1 to −1. (+1/−1) lies 2.48 eV above the valence-band top and 1.27 eV below the conduction-band bottom. It takes more than one electron at once (negative U), and there the charge 0 lies 0.29 eV higher.", "Counting from the valence-band top, the study from r²SCAN's energies, in HSE06's gap of 3.77 eV on r²SCAN's structure, has (+1/−1) at 2.41 eV.", "At a charge of −1, it has 4 O at 2.18 to 2.59 Å, where Bi had 5 O at 2.12 to 2.57 Å (of which 1 O is now 2.77 Å away). At a charge of +1, it has 5 O at 1.98 to 2.11 Å, where Bi had 5 O at 2.12 to 2.57 Å, and lies 0.5 Å off the site.", "The defect's own relaxation in HSE06 gained 0.04 eV at +1, 0.02 eV at 0 and 0.02 eV at −1.", "The following capture's numbers are only for information, and aren't settled, since one of its two states isn't counted as stable. At a charge of −1 the defect can capture a hole from the valence-band top, which frees 2.19 eV. The atoms then move, by 5.3 amu^½ Å in mass-weighted distance, and give 1.38 eV to phonons, so the emission peaks at 0.81 eV. Of that relaxation, 0.31 eV is the correction for the cell's size, mostly for the ions' polarisation beyond it. The motion and its forces are only those within the cell. By the forces that set off that motion, the phonons' mean energy is 46 meV, and so the Huang–Rhys factor is 30. That makes the band 0.59 eV wide at half its height in the cold, and 0.70 eV at 300 K. The two states' parabolas cross 0.12 eV up, which is the classical barrier to capture without light. Any error in HSE06's gap passes into these energies. This capture is at the level (0/−1), 2.19 eV above the valence-band top and 1.57 eV below the conduction-band bottom. That isn't among the levels above, since the state at a charge of 0 misses being stable by 0.29 eV where it comes nearest. In that state, with one unpaired electron and 50% of the atoms' spin on one Sn, it has 5 O at 2.05 to 2.39 Å, where Bi had 5 O at 2.12 to 2.57 Å.", "In such a compound of Bi and Ta, HSE06's gap may be too wide as well as too narrow, and the levels' depths err with it."], "on DD-RSH-CAM": ["Our DFT code then relaxed the perfect cell and four of the defect's structures in DD-RSH-CAM, on the same lattice. The perfect cell's atoms moved by up to 0.13 Å, which gained 1.06 eV, and the defect's structures were given the same moves beforehand. The valence-band top and the gap of 4.43 eV are DD-RSH-CAM's by our DFT code for the crystal's own cell, whose atoms were relaxed likewise, but on a k-mesh and with its symmetry kept. That narrowed the gap by 0.03 eV. DD-RSH-CAM's share of exact exchange falls from 100% at short range to 19% at long range, which is the inverse of the crystal's electronic permittivity, and is half way between at 0.3 Å. Where a band edge is made of d levels whose shell isn't full, DD-RSH-CAM's gap can be far too wide: by 1 to 3 eV in the monoxides from MnO to NiO (Liu et al., 2020, J. Phys.: Condens. Matter 32, 015502). In our tests it is 0.7 eV too wide in TiO₂, whose shell is empty, and in LiCoO₂, whose cobalt has no moment, it is 6.5 eV where HSE06 gives 4.2.", "At each structure's end our DFT code searched for a lower electronic state, with the net spin free. The atoms were held in that search, so it can miss a state that is lower only once they have moved. For the states that count it found none more than 0.03 eV lower.", "At a charge of +1 the defect was also relaxed from the structure and spin that it has in HSE06, which gave no clearly lower state that it holds tightly.", "With r²SCAN, VASP also relaxed the states that are stable or nearly so in a larger supercell, of 252 atoms whose images lie 15.1 Å apart, and corrected them likewise. That changed their energies by +0.03 eV at +1, 0.00 eV at 0 and −0.04 eV at −1. DD-RSH-CAM wasn't run in that cell, and its energies at those charges are given the same changes. Any other charge takes the change of the nearest one that was repeated.", "As the Fermi level rises through the gap, the defect's charge goes from +1 to −1. (+1/−1) lies 2.99 eV above the valence-band top and 1.44 eV below the conduction-band bottom. It takes more than one electron at once (negative U), and there the charge 0 lies 0.30 eV higher.", "Counting from the valence-band top, the study from r²SCAN's energies, in HSE06's gap of 3.8 eV, has (+1/−1) at 2.41 eV. That puts (+1/−1) 1.36 eV below HSE06's conduction-band bottom.", "At a charge of −1, it has 4 O at 2.15 to 2.52 Å, where Bi had 4 O at 2.09 to 2.32 Å. At a charge of +1, it has 5 O at 1.97 to 2.10 Å, where Bi had 4 O at 2.09 to 2.32 Å, and lies 0.5 Å off the site.", "The defect's own relaxation in DD-RSH-CAM gained 0.39 eV at +1, 0.03 eV at 0 and 0.02 eV at −1.", "The following capture's numbers are only for information, and aren't settled, since one of its two states isn't counted as stable. At a charge of −1 the defect can capture a hole from the valence-band top, which frees 2.70 eV. The atoms then move, by 5.3 amu^½ Å in mass-weighted distance, and give 1.46 eV to phonons, so the emission peaks at 1.24 eV. Of that relaxation, 0.32 eV is the correction for the cell's size, mostly for the ions' polarisation beyond it. The motion and its forces are only those within the cell. By the forces that set off that motion, the phonons' mean energy is 49 meV, and so the Huang–Rhys factor is 30. That makes the band 0.63 eV wide at half its height in the cold, and 0.73 eV at 300 K. The two states' parabolas cross 0.26 eV up, which is the classical barrier to capture without light. Any error in DD-RSH-CAM's gap passes into these energies. This capture is at the level (0/−1), 2.70 eV above the valence-band top and 1.74 eV below the conduction-band bottom. That isn't among the levels above, since the state at a charge of 0 misses being stable by 0.30 eV where it comes nearest. In that state, with one unpaired electron and 50% of the atoms' spin on one Sn, it has 5 O at 2.03 to 2.41 Å, where Bi had 5 O at 2.09 to 2.59 Å."]}, "run_times": ["HSE06 single point, with a search for lower states, in our DFT code, 2 runs (112 atoms): 852 to 1,952 s each on 8 vCPUs (AMD EPYC, Intel Xeon).", "HSE06 relaxation, with a search for lower states, in our DFT code, 5 runs (112 atoms): 1,200 to 3,235 s each on 8 vCPUs (AMD EPYC, Intel Xeon).", "HSE06 band edges of the host in our DFT code (28 atoms): 61 s on 16 vCPUs (AMD EPYC).", "HSE06 relaxation of the host's own cell in our DFT code (28 atoms): 318 s on 8 vCPUs (AMD EPYC).", "HSE06 band edges of the host in our DFT code (28 atoms): 111 s on 8 vCPUs (AMD EPYC).", "DD-RSH-CAM single point, with a search for lower states, in our DFT code, 2 runs (112 atoms): 1,713 to 2,066 s each on 8 vCPUs (AMD EPYC, Intel Xeon).", "DD-RSH-CAM relaxation, with a search for lower states, in our DFT code, 5 runs (112 atoms): 2,359 to 6,552 s each on 8 vCPUs (AMD EPYC).", "DD-RSH-CAM band edges of the host in our DFT code (28 atoms): 129 s on 16 vCPUs (AMD EPYC).", "DD-RSH-CAM relaxation of the host's own cell in our DFT code (28 atoms): 524 s on 8 vCPUs (AMD EPYC).", "DD-RSH-CAM band edges of the host in our DFT code (28 atoms): 783 s on 8 vCPUs (Intel Xeon).", "HSE06 single point of a reference in our DFT code, 2 runs (2 atoms): 22 to 30 s each on 8 vCPUs (AMD EPYC).", "r²SCAN single point, with a search for lower states, in our DFT code, 3 runs (112 atoms): 187 to 195 s each on 8 vCPUs (AMD EPYC).", "r²SCAN single point of a reference in our DFT code, 2 runs (2 atoms): 3 to 5 s each on 8 vCPUs (AMD EPYC).", "G₀W₀ of the host in our DFT code (28 atoms): 226 s on 16 vCPUs (AMD EPYC).", "G₀W₀ of a doped supercell in our DFT code, 2 runs (112 atoms): 166 to 197 s each on 16 vCPUs (AMD EPYC)."]}